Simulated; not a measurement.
{"series": "Splitting the dimer of M(NEt2)3, in the gas", "what_changes": "the central atom, M", "about": "These values are gathered from the members' own records, and the series may have further members that aren't given here. A pair of members is compared in the methods that have both. The methods disagree on it if two put it in opposite orders, each by more than any stated margin, and it's otherwise too close to tell if one is within that margin. Signs are counted likewise. A percentage is null where the mean size is within the margin. Agreement between methods doesn't show that they're right.", "quantities": [{"quantity": "the reaction's enthalpy at 298 K, in kJ/mol", "methods_and_checks": ["Single points, in Gaussian bases, on PBE0-D3(BJ) structures, with shared vibrational and spin–orbit terms. CCSD(T) is in a triple-zeta basis, with MP2's correction to quadruple zeta. A member may never have been made. The check that follows covers only the members that are marked as within it. On 20 measured enthalpies of splitting dimers (halides of Li, Na, K, Al, Ga, In, Sn and Fe, and Al2Me6), ωB97M-V is off by a mean of 5 kJ/mol (3.1%), and passes the marks that were set beforehand."], "members": [{"member": "Y(NEt2)3", "note": "The dimer is bridged by 2 NEt2.", "ωB97M-V": 222.0, "PBE0-D3(BJ)": 215.9, "r²SCAN-D4": 200.9, "ωB97M(2)": 221.6}, {"member": "La(NEt2)3", "note": "The dimer is bridged by 2 NEt2.", "ωB97M-V": 213.0, "PBE0-D3(BJ)": 206.9, "r²SCAN-D4": 189.3, "ωB97M(2)": 213.3}, {"member": "Lu(NEt2)3", "note": "The dimer is bridged by 2 NEt2.", "ωB97M-V": 251.5, "PBE0-D3(BJ)": 240.7, "r²SCAN-D4": 228.3, "ωB97M(2)": 248.7}, {"member": "B(NEt2)3", "note": "The lowest dimer found is a loose pair, with no bonded bridge.", "ωB97M-V": 35.7, "PBE0-D3(BJ)": 29.3, "r²SCAN-D4": 26.9, "ωB97M(2)": 28.1}, {"member": "Al(NEt2)3", "note": "The dimer is bridged by 2 NEt2.", "ωB97M-V": 199.4, "PBE0-D3(BJ)": 189.4, "r²SCAN-D4": 181.1, "ωB97M(2)": 189.0}, {"member": "Ga(NEt2)3", "note": "The dimer is bridged by 2 NEt2.", "ωB97M-V": 159.9, "PBE0-D3(BJ)": 144.6, "r²SCAN-D4": 140.1, "ωB97M(2)": 153.7}, {"member": "In(NEt2)3", "note": "The dimer is bridged by 2 NEt2.", "ωB97M-V": 190.2, "PBE0-D3(BJ)": 172.3, "r²SCAN-D4": 167.4, "ωB97M(2)": 185.5}], "agreement": {"margin": 4.0, "all methods": {"on_each_member's_sign": {"agree": 7, "disagree": 0}, "on_each_pair's_order": {"agree": 20, "disagree": 0, "too_close_to_tell": 1}}, "PBE0-D3(BJ) against ωB97M-V": {"on_each_member's_sign": {"agree": 7, "disagree": 0}, "on_each_pair's_order": {"agree": 21, "disagree": 0}, "mean_difference": -10.4, "mean_absolute_difference_as_percent_of_the_mean_size": 5.7, "mean_absolute_difference_in_changes_between_members_as_percent_of_their_mean_size": 7.3}, "r²SCAN-D4 against ωB97M-V": {"on_each_member's_sign": {"agree": 7, "disagree": 0}, "on_each_pair's_order": {"agree": 21, "disagree": 0}, "mean_difference": -19.7, "mean_absolute_difference_as_percent_of_the_mean_size": 10.8, "mean_absolute_difference_in_changes_between_members_as_percent_of_their_mean_size": 7.2}, "ωB97M(2) against ωB97M-V": {"on_each_member's_sign": {"agree": 7, "disagree": 0}, "on_each_pair's_order": {"agree": 20, "disagree": 0, "too_close_to_tell": 1}, "mean_difference": -4.54, "mean_absolute_difference_as_percent_of_the_mean_size": 2.5, "mean_absolute_difference_in_changes_between_members_as_percent_of_their_mean_size": 6.3}}}]}